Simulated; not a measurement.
{"formula": "LiCa4Ag3", "space_group": "Pmm2", "property": "relaxed structure and formation energy", "method": {"name": "r²SCAN", "program": "dft", "known_error": "On alloys and other crystals with few anions or none in our tests, it missed measured formation enthalpies by 0.05 eV per atom and volumes by 1.5% on average. Its competing phases and elements may have used any of our builds. Put on one zero, their energies agreed within 0.13 meV per atom in nine of ten, but about one magnetic run in fifty ended in another state."}, "notes": ["A learned potential took the relaxation's first steps, and DFT finished it. No distortion of lower symmetry was looked for, except any that an order of spins or orbitals brings, so the crystal may be unstable against one.", "The hull is built from a list of measured and predicted phases of these elements, in the same method. Most of those were relaxed by a learned potential and then loosely by DFT, which in a few left the potential's cell as it was.", "In our tests the cohesive energies of 22 transition metals missed by 0.4 eV per atom on average, and a compound carries its elements' errors in proportion.", "The states at the Fermi level are averaged over about 0.1 eV.", "A label such as Ca1 counts that element's sites, in the structure's order.", "The formation energy is relative to bcc Li, fcc Ca and fcc Ag.", "Our list of phases has no other structure of this formula, so none was compared."], "values": {"formation_energy_eV_per_atom": -0.227, "energy_above_hull_meV_per_atom": 21, "cohesive_energy_eV_per_atom": 2.54, "band_gap_eV": 0.0, "states_at_fermi_level_per_eV_per_atom": 0.6, "unenhanced_sommerfeld_coefficient_mJ_per_K2_per_mol_of_atoms": 1.42, "density_g_per_cm3": 3.68, "volume_Å3_per_atom": 27.66, "magnetic_order": "none", "dimensions_of_bonding": 3, "is_polar": true, "nearest_neighbours_Å": {"Li–Ag": 2.73, "Ag–Ag": 2.84, "Ca–Ag": 3.15}, "neighbours": {"Li": "2 Ag at 2.73 Å (114° apart) and 7 Ca (2 at 3.22, 4 at 3.26 and 1 at 3.52 Å)", "Ca1": "6 Ag (4 at 3.18 and 2 at 3.19 Å), 1 Li at 3.52 Å and 6 Ca (2 at 3.90 and 4 at 4.00 Å)", "Ca2": "7 Ag (4 at 3.20, 2 at 3.24 and 1 at 3.33 Å) and 6 Ca (2 at 3.90 and 4 at 3.91 Å)", "Ca3": "5 Ag (1 at 3.15 and 4 at 3.25 Å), 2 Li at 3.22 Å and 4 Ca at 3.91 Å", "Ca4": "3 Ag (1 at 3.23 and 2 at 3.26 Å), 4 Li at 3.26 Å and 4 Ca at 4.00 Å", "Ag1": "2 Li at 2.73 Å (114° apart) and 7 Ca (4 at 3.25, 2 at 3.26 and 1 at 3.33 Å)", "Ag2 and Ag3": "2 Ag at 2.84 Å (107° apart) and 7 Ca at 3.15 to 3.24 Å"}, "lowest_mixture_of_other_formulas": [{"formula": "Ca5Ag3", "space_group": "I4/mcm", "share_of_atoms": 0.5, "formation_energy_eV_per_atom": -0.257, "structure_is_from": "the Materials Project"}, {"formula": "LiCaAg", "space_group": "Pnma", "share_of_atoms": 0.375, "formation_energy_eV_per_atom": -0.216, "structure_is_from": "our own calculations"}, {"formula": "CaAg", "space_group": "Cmcm", "share_of_atoms": 0.125, "formation_energy_eV_per_atom": -0.306, "structure_is_from": "the Materials Project"}], "energy_above_that_mixture_meV_per_atom": 21}, "structure": {"cell": {"a": 4.205, "b": 4.572, "c": 11.51}, "sites": [["Li", "1a", 0, 0, 0], ["Ca", "1a", 0, 0, 0.3057], ["Ca", "1b", 0, 0.5, 0.5807], ["Ca", "1c", 0.5, 0, 0.7876], ["Ca", "1d", 0.5, 0.5, 0.0866], ["Ag", "1b", 0, 0.5, 0.8699], ["Ag", "1c", 0.5, 0, 0.5137], ["Ag", "1d", 0.5, 0.5, 0.3671]], "relaxed_in": "r²SCAN", "before_relaxation": {"source": "a calculated one from the Alexandria database", "space_group": "Pmm2", "cell": {"a": 4.262, "b": 4.521, "c": 11.599}, "sites": [["Li", "1a", 0, 0, 0], ["Ca", "1a", 0, 0, 0.303], ["Ca", "1b", 0, 0.5, 0.5802], ["Ca", "1c", 0.5, 0, 0.7881], ["Ca", "1d", 0.5, 0.5, 0.0845], ["Ag", "1b", 0, 0.5, 0.8693], ["Ag", "1c", 0.5, 0, 0.5151], ["Ag", "1d", 0.5, 0.5, 0.3624]]}}, "notes_on_the_results": {"notes": ["The relaxed crystal is itself among the listed phases, one from Alexandria.", "No lower state came from starting with parallel or opposed spins."]}, "run_times": {"relaxation_and_ground_state": ["The learned potential PET-MAD, first guess at the structure, which DFT may not use (8 atoms): 15 s on 4 vCPUs (AMD EPYC).", "r²SCAN single point, 13 runs (8 atoms): from 18 s (168 k-points, light settings) to 73 s (48 k-points, spin-polarised) on 4 vCPUs (Intel Xeon), summing to 9.3 min.", "r²SCAN relaxation (8 atoms, 160 k-points, 4 steps): 14 s on 16 vCPUs (Intel Xeon).", "r²SCAN single point with band energies (8 atoms, 210 k-points, bands at 186 k-points): 14 s on 16 vCPUs (Intel Xeon).", "Together these used 46 vCPU-minutes."]}}